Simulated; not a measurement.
{"formula": "Y3Ni8Cu", "space_group": "R3m", "property": "relaxed structure and formation energy", "method": {"name": "r²SCAN", "program": "dft", "known_error": "On magnetic metals in our tests, it missed measured formation enthalpies by 0.08 eV per atom and volumes by 2% on average. Its competing phases and elements may have used any of our builds. Put on one zero, their energies agreed within 0.13 meV per atom in nine of ten, but about one magnetic run in fifty ended in another state."}, "notes": ["A learned potential took the relaxation's first steps, and DFT finished it. No distortion of lower symmetry was looked for, except any that an order of spins or orbitals brings, so the crystal may be unstable against one.", "The hull is built from a list of measured and predicted phases of these elements, in the same method. Most of those were relaxed by a learned potential and then loosely by DFT, which in a few left the potential's cell as it was.", "In our tests the cohesive energies of 22 transition metals missed by 0.4 eV per atom on average, and a compound carries its elements' errors in proportion.", "The states at the Fermi level are averaged over about 0.1 eV.", "A label such as Y1 counts that element's sites, in the structure's order.", "The formation energy is relative to hcp Y (ferromagnetic in r²SCAN, unlike the real metal; the moments lower that metal by about 40 meV per Y atom), ferromagnetic fcc Ni and fcc Cu.", "Our list of phases has no other structure of this formula, so none was compared."], "caution": "Some of these results are doubtful; see the notes after them.", "values": {"formation_energy_eV_per_atom": -0.309, "energy_above_hull_meV_per_atom": 33, "cohesive_energy_eV_per_atom": 4.77, "band_gap_eV": 0.0, "states_at_fermi_level_per_eV_per_atom": 0.67, "unenhanced_sommerfeld_coefficient_mJ_per_K2_per_mol_of_atoms": 1.58, "density_g_per_cm3": 7.82, "volume_Å3_per_atom": 14.16, "magnetic_order": "ferromagnetic", "kind_of_order_is_decided_in_this_method": false, "net_moment_μB_per_formula_unit": 0.88, "dimensions_of_bonding": 3, "is_polar": true, "nearest_neighbours_Å": {"Ni–Ni": 2.43, "Ni–Cu": 2.71, "Y–Ni": 2.73}, "neighbours": {"Y1": "12 Ni (3 at 2.73, 3 at 2.86 and 6 at 2.97 Å), 3 Cu at 2.92 Å and 1 Y at 3.16 Å", "Y2": "12 Ni (6 at 2.89, 3 at 2.90 and 3 at 2.95 Å) and 4 Y (3 at 3.15 and 1 at 3.16 Å)", "Y3": "12 Ni (6 at 2.76, 3 at 2.95 and 3 at 3.19 Å), 1 Cu at 2.91 Å and 3 Y at 3.15 Å", "Ni1": "6 Ni (3 at 2.43 and 3 at 2.46 Å), 3 Cu at 2.86 Å and 3 Y at 2.86 Å [icosahedron]", "Ni2": "6 Ni (3 at 2.49 and 3 at 2.50 Å) and 6 Y (3 at 2.90 and 3 at 2.95 Å) [icosahedron]", "Ni3": "6 Ni (2 at 2.44, 1 at 2.46 and 3 at 2.49 Å), 1 Cu at 2.71 Å and 5 Y (2 at 2.89, 2 at 2.97 and 1 at 3.19 Å) [icosahedron]", "Ni4": "6 Ni (3 at 2.43, 2 at 2.49 and 1 at 2.50 Å), 4 Y (1 at 2.73, 2 at 2.76 and 1 at 2.95 Å) and 2 Cu at 2.97 Å [icosahedron]", "Cu": "12 Ni (3 at 2.71, 3 at 2.86 and 6 at 2.97 Å) and 4 Y (1 at 2.91 and 3 at 2.92 Å)"}, "lowest_mixture_of_other_formulas": [{"formula": "YNi3", "space_group": "R-3m", "share_of_atoms": 0.5, "formation_energy_eV_per_atom": -0.349, "structure_is_from": "the Materials Project"}, {"formula": "Y3Ni7Cu2", "space_group": "R-3m", "share_of_atoms": 0.5, "formation_energy_eV_per_atom": -0.337, "structure_is_from": "Alexandria"}], "energy_above_that_mixture_meV_per_atom": 33}, "structure": {"cell": {"a": 4.927, "c": 24.247}, "sites": [["Y", "3a", 0, 0, 0], ["Y", "3a", 0, 0, 0.1303], ["Y", "3a", 0, 0, 0.5191], ["Ni", "3a", 0, 0, 0.3192], ["Ni", "3a", 0, 0, 0.8197], ["Ni", "9b", 0.1684, 0.8316, 0.4015], ["Ni", "9b", 0.1687, 0.8313, 0.9041], ["Cu", "3a", 0, 0, 0.6392]], "relaxed_in": "r²SCAN", "before_relaxation": {"source": "a calculated one from the Alexandria database", "space_group": "R3m", "cell": {"a": 4.981, "c": 24.463}, "sites": [["Y", "3a", 0, 0, 0], ["Y", "3a", 0, 0, 0.1302], ["Y", "3a", 0, 0, 0.5188], ["Ni", "3a", 0, 0, 0.3191], ["Ni", "3a", 0, 0, 0.8196], ["Ni", "9b", 0.1682, 0.8318, 0.4016], ["Ni", "9b", 0.1685, 0.8315, 0.9037], ["Cu", "3a", 0, 0, 0.6391]]}}, "notes_on_the_results": {"notes": ["The relaxed crystal is itself among the listed phases, one from Alexandria.", "The magnetic order is undecided, since the lowest states are too close to rank with confidence. DFT often gives a metal weak moments that the real one lacks, so this one's may not be real."]}, "run_times": {"relaxation_and_ground_state": ["The learned potential PET-OMat, first guess at the structure, which DFT may not use (12 atoms): 8 s on 4 vCPUs (AMD EPYC).", "r²SCAN single point, 7 runs (12 atoms): from 10 s (196 k-points, light settings) to 22 s (196 k-points, spin-polarised, light settings) on 4 vCPUs (AMD EPYC), summing to 2.1 min.", "r²SCAN single point, 10 runs (spin-polarised): from 16 s (12 atoms, 196 k-points, light settings) to 62 s (24 atoms, 98 k-points, light settings) on 16 vCPUs (AMD EPYC), summing to 5.9 min.", "r²SCAN relaxation (12 atoms, 256 k-points, spin-polarised, 4 steps): 24 s on 16 vCPUs (AMD EPYC).", "r²SCAN single point with band energies (12 atoms, 500 k-points, bands at 150 k-points, spin-polarised): 56 s on 16 vCPUs (Intel Xeon).", "Together these used 2.1 vCPU-hours."]}}